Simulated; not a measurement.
{"material": "amorphous Ti₀.₇Al₀.₃O₁.₈₅ on GaN", "family": "amorphous insulators on GaN and silicon carbide", "design": {"channel": "GaN", "host": "Ti", "guest": "Al", "share": 0.3, "nitrogen": 0}, "what": "one cell of amorphous Ti₀.₇Al₀.₃O₁.₈₅", "formula": "Al12Ti28O74", "method": "Quenched from the melt with the learned potential PET-MAD, which also gave the vibrations, and relaxed with its cell in r²SCAN (our DFT code). The gap with vibrations is from one snapshot, so its difference from the gap at rest is noisy. A gap is at Γ. It passes over one filled level for every 20 anions, and up to as many empty ones that are spread over fewer than ten atoms. Our DFT code is version 0.2.0, and VASP is version 6.6.1, in our patched build r10. PET-MAD gives forces in two ways, as the gradient of its energy and by a quicker direct prediction, which needn't agree with it. This cell was quenched with the gradient, and the glasses in the method's own check against measurements with the direct forces. The optical permittivity is from r²SCAN in VASP.", "check_against_measurements": {"summary": "Barriers for holes were compared with 18 photoemission values from three groups, mostly of simple oxides on GaN. A change of insulator within one group's values was 0.63 eV off, against 1.03 eV for predicting no change, but among the metal oxides alone it was hardly better than predicting no change. Barriers for electrons failed the same check (1.6 eV off, no better than no change), and oxynitrides, the interface's own dipole and the other properties are unchecked.", "properties": {"barrier for holes": {"bar": "missed, with an error in a change of 0.63 eV, where 0.5 was allowed and predicting no change gives 1.03", "least_change_taken_as_resolved": "0.65 eV"}}, "failed": {"barrier for electrons": "an error in a change of 1.63 eV, against a bar of 0.50 and 1.60 for predicting no change"}}, "known_limit": "Against 12 measured cases on GaN and SiC, ten of this method's conduction edges were within about 0.8 eV, as often high as low. MgO's was about 3 eV too low, and that of an oxide of Al and Ti 1.5 eV too high. So a change in the barrier for electrons between insulators was no better than predicting none.", "caveats": ["By our own rule, a cell is partly crystallised if its cations' strongest Bragg peak is over half a perfect crystal's. Glassy ones have 0.15 to 0.4 of it, and some lie between.", "The hybrid's gaps of these glasses can miss those of real films by about 2 eV either way. Silica's is 9.9 eV against a measured 8.9 (Afanas'ev and Stesmans, 2000), and MgO's barriers on GaN are 2.3 eV for holes and 0.1 for electrons, against a measured 1.2 and 2.8 (Supardan and colleagues, 2019)."], "quench_ps": 14.1, "partly_crystallised": false, "density_g_cm3": 3.024, "optical_permittivity_zz": 3.693, "gap_ev": {"r2scan": 3.415, "hse06": 4.612, "dielectric_dependent_pbe0": 5.582, "dielectric_dependent_pbe0_with_vibrations": 5.175}, "cations": {"Al": {"anions_around": 4.333, "median_bond_angstrom": 1.784}, "Ti": {"anions_around": 5.143, "median_bond_angstrom": 1.889}}, "largest_force_left_ev_angstrom": 0.05, "structure_from_learned_potential": {"lattice_angstrom": [[11.679, 0.0, 0.0], [0.0, 11.679, 0.0], [0.0, 0.0, 11.679]], "sites_fractional": [["O", 0.1468, 0.0201, 0.7524], ["O", 0.392, 0.3008, 0.7857], ["O", 0.0876, 0.5243, 0.0016], ["Ti", 0.7315, 0.5361, 0.0672], ["O", 0.3528, 0.6105, 0.6946], ["Ti", 0.4234, 0.1969, 0.9013], ["Ti", 0.4867, 0.1406, 0.5179], ["O", 0.9052, 0.9448, 0.9178], ["Ti", 0.8234, 0.1401, 0.4516], ["O", 0.9847, 0.1171, 0.4597], ["O", 0.8314, 0.5653, 0.1898], ["O", 0.3707, 0.9482, 0.9551], ["O", 0.8059, 0.9199, 0.1008], ["O", 0.1419, 0.2013, 0.6195], ["O", 0.4223, 0.23, 0.1933], ["Ti", 0.8203, 0.7732, 0.1283], ["Al", 0.2762, 0.9131, 0.0747], ["Ti", 0.2079, 0.8018, 0.4955], ["O", 0.9065, 0.7687, 0.2778], ["Ti", 0.0593, 0.4284, 0.1497], ["O", 0.3635, 0.0811, 0.7828], ["Al", 0.2101, 0.5633, 0.6299], ["Al", 0.1631, 0.2453, 0.9773], ["Ti", 0.1336, 0.6603, 0.0718], ["O", 0.5684, 0.8658, 0.3992], ["O", 0.3713, 0.2309, 0.5591], ["O", 0.7531, 0.5489, 0.6803], ["O", 0.7606, 0.0237, 0.7938], ["Ti", 0.8116, 0.6221, 0.3388], ["O", 0.0361, 0.1665, 0.0012], ["O", 0.6407, 0.3796, 0.568], ["O", 0.7951, 0.7924, 0.7126], ["Al", 0.2611, 0.969, 0.8403], ["O", 0.1603, 0.7174, 0.6176], ["O", 0.2825, 0.8298, 0.7689], ["O", 0.5054, 0.3229, 0.988], ["Ti", 0.401, 0.4637, 0.7677], ["O", 0.7521, 0.6822, 0.0163], ["Al", 0.6758, 0.4213, 0.7089], ["O", 0.5907, 0.5128, 0.1366], ["O", 0.2737, 0.4215, 0.6572], ["Al", 0.711, 0.1523, 0.7207], ["O", 0.1324, 0.5727, 0.7639], ["O", 0.3668, 0.7917, 0.5528], ["O", 0.1118, 0.7321, 0.3848], ["Ti", 0.2682, 0.2668, 0.6732], ["Ti", 0.0545, 0.1058, 0.3218], ["Al", 0.5629, 0.5421, 0.2845], ["Al", 0.3402, 0.6337, 0.9647], ["O", 0.1983, 0.8003, 0.1594], ["O", 0.4558, 0.6425, 0.2935], ["O", 0.2063, 0.7043, 0.9313], ["Ti", 0.9167, 0.2063, 0.0824], ["O", 0.7959, 0.2858, 0.3935], ["Ti", 0.8881, 0.9049, 0.7565], ["Ti", 0.0584, 0.8066, 0.2565], ["O", 0.1648, 0.938, 0.9687], ["O", 0.5478, 0.4743, 0.7708], ["O", 0.3174, 0.827, 0.3536], ["O", 0.1752, 0.5326, 0.4874], ["O", 0.1911, 0.1768, 0.3226], ["O", 0.6854, 0.5334, 0.3745], ["O", 0.2995, 0.6163, 0.11], ["O", 0.4121, 0.0575, 0.3855], ["Ti", 0.422, 0.7554, 0.6981], ["Al", 0.16, 0.4741, 0.8749], ["O", 0.3165, 0.4991, 0.9004], ["O", 0.7612, 0.736, 0.4721], ["O", 0.4538, 0.9857, 0.5771], ["O", 0.2899, 0.0212, 0.1743], ["O", 0.1569, 0.3275, 0.8508], ["Ti", 0.757, 0.0017, 0.9601], ["O", 0.5748, 0.1388, 0.9009], ["Al", 0.1555, 0.7323, 0.7777], ["O", 0.0662, 0.4081, 0.3059], ["Ti", 0.7181, 0.6867, 0.6284], ["O", 0.2957, 0.175, 0.9789], ["O", 0.9502, 0.9773, 0.641], ["Ti", 0.0759, 0.5464, 0.375], ["O", 0.5971, 0.1988, 0.4311], ["O", 0.7744, 0.9959, 0.3934], ["O", 0.065, 0.9528, 0.2866], ["O", 0.5042, 0.8833, 0.7845], ["O", 0.5727, 0.1276, 0.6648], ["Ti", 0.4933, 0.8511, 0.9467], ["O", 0.1653, 0.3354, 0.0997], ["O", 0.7842, 0.1553, 0.9973], ["Ti", 0.3291, 0.1297, 0.2659], ["O", 0.927, 0.5666, 0.4206], ["Ti", 0.6573, 0.3493, 0.4227], ["O", 0.7054, 0.7541, 0.2459], ["O", 0.9428, 0.1522, 0.2264], ["O", 0.0276, 0.8086, 0.813], ["O", 0.0021, 0.7731, 0.0701], ["O", 0.4585, 0.7013, 0.9062], ["Ti", 0.4292, 0.9035, 0.4415], ["Ti", 0.7199, 0.8528, 0.3722], ["Ti", 0.0912, 0.0493, 0.6176], ["Al", 0.4863, 0.0181, 0.7222], ["O", 0.7935, 0.1554, 0.5956], ["Al", 0.032, 0.8714, 0.9524], ["O", 0.534, 0.3947, 0.3122], ["O", 0.1718, 0.9472, 0.5218], ["O", 0.4167, 0.8197, 0.1116], ["O", 0.6285, 0.9147, 0.9778], ["O", 0.5675, 0.7121, 0.6489], ["O", 0.7092, 0.2902, 0.7867], ["Ti", 0.3554, 0.7307, 0.2201], ["Ti", 0.5281, 0.3355, 0.155], ["O", 0.7283, 0.4232, 0.9619], ["O", 0.9277, 0.3587, 0.0985], ["Ti", 0.6603, 0.2756, 0.958], ["O", 0.0867, 0.598, 0.2112], ["O", 0.661, 0.2743, 0.1277]]}, "structure_after_r2scan": {"lattice_angstrom": [[11.532, 0.03, -0.018], [0.03, 11.562, 0.133], [-0.018, 0.133, 11.731]], "sites_fractional": [["O", 0.1354, 0.0173, 0.7506], ["O", 0.3995, 0.2943, 0.7878], ["O", 0.0801, 0.5263, 0.0079], ["Ti", 0.7372, 0.5359, 0.069], ["O", 0.3495, 0.6059, 0.6961], ["Ti", 0.4285, 0.1908, 0.9071], ["Ti", 0.5, 0.1403, 0.506], ["O", 0.9007, 0.9483, 0.9167], ["Ti", 0.818, 0.1499, 0.4474], ["O", 0.9852, 0.1184, 0.4654], ["O", 0.8328, 0.556, 0.1951], ["O", 0.3733, 0.9583, 0.9469], ["O", 0.8006, 0.9332, 0.1015], ["O", 0.1586, 0.1944, 0.6125], ["O", 0.4212, 0.2342, 0.1895], ["Ti", 0.8174, 0.7839, 0.1274], ["Al", 0.2789, 0.9187, 0.0687], ["Ti", 0.2057, 0.7991, 0.4981], ["O", 0.9055, 0.7687, 0.2744], ["Ti", 0.0611, 0.4278, 0.1569], ["O", 0.3555, 0.0861, 0.7693], ["Al", 0.2073, 0.5564, 0.6351], ["Al", 0.1613, 0.2437, 0.9952], ["Ti", 0.1299, 0.6617, 0.0728], ["O", 0.5679, 0.8659, 0.3974], ["O", 0.3891, 0.2399, 0.5438], ["O", 0.7554, 0.546, 0.6745], ["O", 0.7585, 0.0258, 0.7892], ["Ti", 0.8134, 0.6228, 0.3374], ["O", 0.0447, 0.1532, 0.0399], ["O", 0.6328, 0.3782, 0.5687], ["O", 0.7902, 0.7895, 0.7156], ["Al", 0.2565, 0.9694, 0.8337], ["O", 0.1556, 0.7149, 0.6197], ["O", 0.2785, 0.8289, 0.7678], ["O", 0.5098, 0.3213, 0.9857], ["Ti", 0.3975, 0.4596, 0.7741], ["O", 0.7566, 0.6838, 0.0196], ["Al", 0.6716, 0.4224, 0.7063], ["O", 0.5918, 0.5125, 0.1351], ["O", 0.2723, 0.4123, 0.6658], ["Al", 0.7127, 0.1551, 0.7146], ["O", 0.1276, 0.5692, 0.7675], ["O", 0.3653, 0.7924, 0.5523], ["O", 0.1101, 0.7332, 0.386], ["Ti", 0.2889, 0.2528, 0.6632], ["Ti", 0.048, 0.1084, 0.3261], ["Al", 0.5621, 0.54, 0.2819], ["Al", 0.3375, 0.6299, 0.9646], ["O", 0.1979, 0.8044, 0.1569], ["O", 0.4543, 0.6414, 0.2906], ["O", 0.2028, 0.7025, 0.9316], ["Ti", 0.9131, 0.2014, 0.0969], ["O", 0.807, 0.3056, 0.4003], ["Ti", 0.8843, 0.9039, 0.7561], ["Ti", 0.0604, 0.8092, 0.256], ["O", 0.1651, 0.9394, 0.9643], ["O", 0.5465, 0.4762, 0.7735], ["O", 0.3171, 0.8268, 0.3498], ["O", 0.1807, 0.5319, 0.4908], ["O", 0.1877, 0.1775, 0.3201], ["O", 0.6827, 0.5359, 0.3756], ["O", 0.2988, 0.6168, 0.1099], ["O", 0.4195, 0.0625, 0.3769], ["Ti", 0.4208, 0.7518, 0.6989], ["Al", 0.1503, 0.471, 0.8826], ["O", 0.3106, 0.4939, 0.9052], ["O", 0.7634, 0.7375, 0.4713], ["O", 0.4514, 0.9899, 0.5687], ["O", 0.2934, 0.0223, 0.1711], ["O", 0.1349, 0.3254, 0.873], ["Ti", 0.7494, 0.008, 0.9536], ["O", 0.5836, 0.1301, 0.9119], ["Al", 0.1509, 0.7299, 0.7782], ["O", 0.0648, 0.4068, 0.3129], ["Ti", 0.7189, 0.687, 0.6255], ["O", 0.2978, 0.1767, 0.9819], ["O", 0.9444, 0.9699, 0.6348], ["Ti", 0.0784, 0.5459, 0.3787], ["O", 0.6244, 0.1914, 0.4279], ["O", 0.7764, 0.9978, 0.3947], ["O", 0.0616, 0.9562, 0.2857], ["O", 0.5011, 0.8842, 0.7775], ["O", 0.5738, 0.1265, 0.6605], ["Ti", 0.4916, 0.8495, 0.9388], ["O", 0.1733, 0.3374, 0.1134], ["O", 0.7935, 0.1613, 0.9907], ["Ti", 0.3266, 0.1328, 0.2616], ["O", 0.9288, 0.5691, 0.4239], ["Ti", 0.6628, 0.3575, 0.4241], ["O", 0.7044, 0.7565, 0.2446], ["O", 0.9195, 0.1558, 0.2479], ["O", 0.0228, 0.8075, 0.8156], ["O", 0.9994, 0.7774, 0.0709], ["O", 0.4536, 0.699, 0.8996], ["Ti", 0.4266, 0.9046, 0.4356], ["Ti", 0.722, 0.8559, 0.3708], ["Ti", 0.0862, 0.0477, 0.6122], ["Al", 0.4799, 0.019, 0.7121], ["O", 0.7986, 0.1621, 0.5932], ["Al", 0.0295, 0.8748, 0.9507], ["O", 0.5379, 0.3903, 0.3105], ["O", 0.1708, 0.9473, 0.5202], ["O", 0.4153, 0.8204, 0.1027], ["O", 0.6324, 0.9004, 0.9689], ["O", 0.5657, 0.71, 0.6461], ["O", 0.7071, 0.2902, 0.7854], ["Ti", 0.3544, 0.7322, 0.2159], ["Ti", 0.5338, 0.3352, 0.1525], ["O", 0.735, 0.4239, 0.9629], ["O", 0.9314, 0.3544, 0.1028], ["Ti", 0.6681, 0.2768, 0.9566], ["O", 0.0908, 0.599, 0.2155], ["O", 0.6664, 0.2685, 0.1289]]}, "run_times": ["r²SCAN and HSE06 on the channel's crystal in our DFT code (4 atoms): 11 s on 16 vCPUs (Intel Xeon).", "melt and quench of the insulator on the channel with PET-MAD, 10 runs (291 atoms): 1,076 to 4,175 s each on 16 vCPUs (AMD EPYC, Intel Xeon).", "r²SCAN relaxation of the stack in our DFT code, 10 runs (381 atoms): 341 to 623 s each on 16 vCPUs (AMD EPYC, Intel Xeon).", "melt, quench and vibrations of the glass with PET-MAD, on its energy's gradient, 6 runs (114 atoms): 4,438 to 4,756 s each on 4 vCPUs (AMD EPYC).", "r²SCAN relaxation of the glass in our DFT code, 6 runs (114 atoms): 216 to 550 s each on 16 vCPUs (AMD EPYC, Intel Xeon).", "levels of the glass in our DFT code, once with HSE06 and twice with dielectric-dependent PBE0, 6 runs (114 atoms): 362 to 529 s each on 16 vCPUs (AMD EPYC, Intel Xeon)."]}